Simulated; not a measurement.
{"material": "amorphous Ge₃₅Ga₇Se₅₈", "nominal_atomic_percent": {"Ga": 7.0, "Ge": 35.0, "Se": 58.0}, "how_its_cells_were_made": "A learned potential (a NEP) cooled 6 melts of about 100 atoms (starting temperature 1200 K) at 0.7 K/ps, under 0.3 GPa, and another, PET-MAD, annealed them. VASP, in r²SCAN+rVV10 without spin, then relaxed each glass's atoms and volume at 0 K. The melts were cooled under a load, which was chosen to bring six trial glasses near their measured densities. So fast a quench leaves more disorder than a real glass has, and the composition may really crystallise or unmix.", "cell": "Number 5 of 6. One cell's values scatter about the glass's.", "atoms_in_the_cell": {"Ga": 6, "Ge": 35, "Se": 58}, "structure": {"method": "A learned potential's quench, last relaxed in r²SCAN+rVV10 by our DFT code.", "cubic_cell_side_angstrom": 13.946, "positions_angstrom": {"Ga": [[13.13, 5.32, 4.61], [1.41, 8.14, 12.97], [1.12, 8.82, 7.81], [1.19, 2.7, 6.31], [9.72, 1.03, 10.04], [5.64, 11.86, 6.42]], "Ge": [[3.85, 7.3, 13.35], [11.69, 9.89, 9.24], [8.28, 0.6, 6.24], [1.94, 12.93, 7.16], [3.27, 12.13, 9.12], [3.52, 8.79, 10.74], [3.24, 12.86, 11.47], [5.42, 6.06, 11.77], [4.22, 12.9, 0.86], [10.86, 12.44, 7.54], [1.05, 10.62, 1.34], [4.44, 7.53, 8.79], [4.54, 0.84, 12.02], [7.45, 7.17, 2.49], [1.76, 6.75, 1.97], [10.76, 2.96, 5.09], [7.41, 10.74, 1.91], [7.61, 8.41, 13.35], [9.28, 5.48, 5.51], [9.83, 11.49, 11.99], [1.63, 1.6, 10.2], [2.7, 8.23, 4.96], [7.55, 2.71, 12.21], [0.58, 4.8, 13.02], [12.55, 2.55, 1.31], [6.34, 4.47, 4.36], [12.16, 3.68, 10.06], [0.74, 12.11, 4.98], [12.53, 1.05, 4.57], [9.77, 13.66, 1.59], [11.32, 7.52, 7.06], [4.75, 1.76, 6.04], [11.23, 2.81, 13.18], [11.23, 10.37, 0.93], [6.26, 8.12, 5.53]], "Se": [[0.7, 0.9, 8.05], [1.49, 5.72, 4.07], [13.05, 10.66, 2.62], [1.04, 13.82, 11.72], [7.38, 7.35, 11.26], [6.24, 12.93, 2.13], [6.57, 8.04, 7.83], [9.06, 12.64, 10.06], [6.84, 0.45, 12.03], [7.26, 4.55, 6.49], [10.32, 1.09, 7.63], [10.17, 9.6, 7.38], [3.37, 3.4, 6.98], [10.76, 9.37, 11.38], [4.94, 6.5, 4.31], [8.92, 1.51, 4.15], [7.86, 4.72, 2.61], [4.12, 11.3, 13.02], [1.83, 10.22, 9.64], [8.51, 8.06, 4.78], [11.26, 12.68, 13.46], [11.6, 4.15, 2.92], [9.3, 7.54, 0.77], [4.8, 5.32, 9.64], [5.88, 4.13, 13.12], [0.79, 2.98, 0.78], [2.59, 6.97, 7.31], [13.02, 7.83, 8.83], [1.67, 7.11, 10.87], [0.6, 9.63, 5.64], [13.36, 4.22, 6.72], [7.77, 10.84, 13.11], [2.63, 9.01, 2.23], [0.55, 10.36, 13.02], [6.5, 1.4, 7.61], [5.45, 11.46, 8.76], [9.07, 2.66, 0.11], [10.05, 5.78, 7.88], [12.29, 0.31, 2.19], [12.26, 12.71, 5.4], [5.01, 10.07, 4.85], [8.59, 3.17, 10.17], [5.55, 8.57, 0.61], [0.98, 1.4, 4.33], [5.22, 2.43, 3.83], [11.83, 1.37, 11.29], [3.42, 5.44, 0.94], [13.81, 6.96, 0.61], [11.94, 7.39, 4.79], [3.94, 2.16, 10.15], [3.85, 13.48, 5.59], [11.92, 4.94, 12.36], [12.78, 11.95, 9.1], [3.96, 1.29, 0.32], [0.72, 3.74, 10.29], [2.1, 12.67, 1.98], [7.91, 12.27, 5.77], [9.72, 11.42, 2.72]]}}, "density": {"method": "The volume that VASP's r²SCAN+rVV10 gave after the learned potential's quench.", "known_error": "It was about 4% under the measured density in 32 chalcogenide glasses and films.", "g_per_cm3": 4.62}, "thermal_conductivity": {"method": "Calculated by the harmonic theory of Allen and Feldman, in r²SCAN+rVV10 without spin, by our plane-wave PAW DFT code. That relaxed the cell's atoms again at its volume, to 0.003 eV/Å, and found its force constants by perturbation theory, at 420 eV and Γ. They were interpolated to 4×4×4 wavevectors, with the long-ranged forces of the Born charges. A mode's diffusivity sums its couplings to the others by the heat flux, and we gave that sum's delta function a Gaussian's standard deviation of 0.42 meV, which is four spacings of the lower half of the modes. The modes have Bose–Einstein statistics, and the structure is frozen at every temperature. Anharmonicity, the long free paths of sound waves, any electrons' heat and a film's interfaces are left out.", "known_error": "It usually reads low, and it failed its check on changes. For about 35 chalcogenide glasses and films at room temperature, it gave a median of about 0.75 of the measured value, and 0.6 to 1.15 for eight in ten. Most bulk selenides read about 0.7, as did Ge₂Sb₂Te₅, the best-measured film, while one laboratory's films and two Te-rich glasses mostly read high. It followed the changes among bulk Ge–Ga–Se glasses, but among like tellurides it did worse than assuming none. Other temperatures are unchecked, and many such glasses soften or crystallise below 600 K.", "at_300_k_w_per_m_k": 0.196, "along_x_y_and_z_at_300_k_w_per_m_k": [0.206, 0.197, 0.185], "by_temperature_w_per_m_k": {"100 K": 0.171, "150 K": 0.185, "200 K": 0.191, "250 K": 0.194, "300 K": 0.196, "400 K": 0.198, "500 K": 0.199, "600 K": 0.199}}, "dielectric_response": {"method": "Perturbation theory in r²SCAN+rVV10 by our DFT code, on one shifted k-point, with the ions' part from the harmonic modes at Γ. One soft mode can dominate that part in a cell.", "known_error": "These weren't checked against measurements, and defect levels in a quenched cell's gap can inflate them. In 99 chalcogenide cells the electronic constant was a median 6% above that of a method in VASP, and the static one 9%. In this cell, the program warned that the k-points may be too few for this response.", "electronic_dielectric_constant": 8.45, "static_dielectric_constant": 14.3, "mean_born_charges_e": {"Ga": 2.6, "Ge": 2.36, "Se": -1.69}}, "run_times": ["r²SCAN+rVV10 relaxation, perturbation theory with a field and Allen–Feldman sums in our DFT code (99 atoms): 3,140 s on 16 vCPUs (AMD EPYC)."]}